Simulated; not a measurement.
{"formula": "Tl2Tm2PaSe6", "space_group": "C2/m", "property": "band gap", "method": {"name": "HSE06, without phonons or spin–orbit coupling", "program": "our DFT code", "known_error": "We have no test on such magnets, and in our tests on four magnetic dioxides of actinides HSE06 missed the measured gap by 0.3 eV on average."}, "notes": ["The least direct gap is taken within one spin.", "HSE06's band edges were sought on its k-mesh, at points where the ground state's bands lie at or near their edges, and where its own levels pointed to a narrower gap. So a place that symmetry doesn't fix is usually taken from those bands, and is only rough.", "Real 4f levels can lie within the gap, and absorb light below it.", "Spin–orbit coupling, which is left out, splits a partly filled f shell, and may change this gap markedly.", "Coordinates of k are in the reciprocal axes of the conventional cell.", "The remaining notes are on the crystal's structure and ground state.", "Few compounds of Pa have been made, so a missing competing phase is likelier than usual.", "Tm is calculated as trivalent, with its 4f electrons held in the core, so their moment and levels are left out. Its PAW file is pslibrary's, regenerated with an added f projector that was set by agreement with VASP.", "Tm's empty 4f level may really lie below the conduction band, and narrow the gap.", "A partly filled 5f shell has several states in r²SCAN, and a calculation can end in one that is up to 0.1 eV per atom above the lowest, with another gap and another ranking of the magnetic orders.", "r²SCAN puts the filled 5f levels of protactinium too high and the empty ones too low, so the real gap may be much wider than r²SCAN's.", "The ground state's values with spin–orbit coupling are our DFT code's without it, plus the changes that VASP finds in r²SCAN, since our DFT code can't add it with our PAW files that hold 4f electrons in the core.", "r²SCAN+rVV10 can choose the wrong magnetic order, or give one to a crystal that really has none."], "caution": "The crystal's structure or ground state is in some doubt; see the notes after the results.", "values": {"band_gap_eV": 2.17, "gap_type": "indirect, but nearly direct", "valence_top_at": "zone-boundary point k = (0, 0, 0.5)", "conduction_bottom_at": "near k = (0.15, 1, −0.3)", "least_direct_gap_eV": 2.18, "least_direct_gap_at": "near k = (0.15, 1, −0.3)", "band_gap_with_spin_orbit_eV": null}, "structure": {"cell": {"a": 7.079, "b": 12.301, "c": 8.07, "beta": 107.03}, "sites": [["Tl", "4g", 0, 0.1657, 0], ["Tm", "4h", 0, 0.3329, 0.5], ["Pa", "2c", 0, 0, 0.5], ["Se", "4i", 0.2699, 0, 0.2962], ["Se", "8j", 0.2359, 0.1684, 0.7034]], "relaxed_in": "r²SCAN+rVV10", "starting_structure": "a calculated one from the Alexandria database"}, "ground_state": {"method": "r²SCAN+rVV10", "program": "our DFT code", "energy_above_hull_meV_per_atom": 24, "band_gap_eV": 0.75, "band_gap_with_spin_orbit_eV": 0.58, "magnetic_order_without_4f_moments": "ferromagnetic", "kind_of_order_is_decided_in_this_method": false}, "notes_on_the_results": {"notes": ["Both edges belong to the majority spin.", "HSE06 with spin–orbit coupling isn't set up here for magnets. The change that the coupling makes in VASP's r²SCAN would leave a gap of 2.00 eV, but what it does to this partly filled shell there needn't hold in HSE06.", "The remaining notes are on the crystal's structure and ground state.", "The ground state's moments on protactinium are the spins alone, without the orbital moments that spin–orbit coupling brings. The real moments on protactinium, and their order, may be quite different, or they may vanish.", "The magnetic order is undecided, since the lowest states are too close to rank with confidence.", "The ground state's band edges weren't searched for again with spin–orbit coupling, so its gap with that may be too wide."]}, "run_times": {"this_property": ["Our DFT code, HSE06 single point with band energies, 2 runs (11 atoms, 3×3×3 k-mesh, bands at 6 k-points, spin-polarised): 3.4 to 5.0 min each on 16 vCPUs (AMD EPYC).", "Our DFT code, PBEsol+U single point, 2 runs (11 atoms, 8 k-points, spin-polarised): 7 to 24 s each on 4 vCPUs (AMD EPYC).", "Our DFT code, PBEsol+U search for the lowest filling of the orbitals (11 atoms, 8 k-points, spin-polarised, light settings): 13 s on 4 vCPUs (AMD EPYC).", "Together these used 2.3 vCPU-hours."]}}